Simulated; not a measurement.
{"formula": "Sc3AlSe6", "space_group": "Cmc2_1", "property": "spin–orbit splittings at the band edges", "method": {"name": "r²SCAN with spin–orbit coupling", "program": "dft", "known_error": "In our tests on 11 semiconductors with no atom heavier than tellurium, r²SCAN's split-off energies were typically 5% under the measured ones (in Carrier and Wei, arXiv:cond-mat/0403409), while its gaps are usually too narrow, and its spin splittings have had only one test against measurement (Sakano et al., arXiv:1205.3005)."}, "notes": ["The bands, and so the gap, were made self-consistent with spin–orbit coupling, with no atom moved.", "Coordinates of k are in the reciprocal axes of the conventional cell.", "The remaining notes are on the crystal's structure and ground state.", "The gap in r²SCAN is typically 20 to 30% too narrow, by our tests."], "structure": {"cell": {"a": 10.691, "b": 13.354, "c": 6.459}, "sites": [["Sc", "4a", 0, 0.0942, 0], ["Sc", "8b", 0.1837, 0.403, 0.1033], ["Al", "4a", 0, 0.2943, 0.6365], ["Se", "4a", 0, 0.2832, 0.2701], ["Se", "4a", 0, 0.4588, 0.7879], ["Se", "8b", 0.1639, 0.0361, 0.2998], ["Se", "8b", 0.1698, 0.225, 0.8243]], "relaxed_in": "r²SCAN", "starting_structure": "a calculated one from the Alexandria database"}, "values": {"r²SCAN_gap_without_the_coupling_eV": 1.58, "r²SCAN_gap_with_the_coupling_eV": 1.55, "valence_top_at": "zone-boundary point k = (0, 1, 0)", "conduction_bottom_at": "zone-boundary point k = (0, 1, 0)", "valence_spin_splitting_meV": 0, "valence_spin_splitting_coefficient_α_eV_Å": 0.08, "conduction_spin_splitting_meV": 0, "conduction_spin_splitting_coefficient_α_eV_Å": "under 0.05"}, "ground_state": {"method": "r²SCAN", "program": "dft", "energy_above_hull_meV_per_atom": 105, "magnetic_order": "none"}, "notes_on_the_results": {"notes": ["Without the coupling, neither edge is a threefold level that lies clear of the other bands, so no split-off energy is given.", "Spins at the valence edge: the band's two branches lie within 1 meV of each other. Near the zone-boundary point k = (0, 1, 0) they part by 2αk, with a linear coefficient α of 0.08 eV Å along [1 0 0] and next to nothing across it. The spins keep mostly to one axis, along [0 1 0]. Their component along it makes up 99% of their squared length, with each direction of k weighted by its splitting squared. Rashba's pattern makes up 39% of the spins' squared length, with the same weights.", "Spins at the conduction edge: the band's two branches lie within 1 meV of each other. Near the zone-boundary point k = (0, 1, 0) they have no splitting that is linear in k, or one with a coefficient under 0.05 eV Å. The fit gives about 0.016, which is too small to be resolved here."]}, "run_times": {"this_property": ["r²SCAN+SOC single point with band energies (20 atoms, 24 k-points, with a search for the band edges over many further k-points): 2.9 min on 16 vCPUs (Intel Xeon)."]}}